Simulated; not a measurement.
{"formula": "La2PdPt3As4", "space_group": "P-4m2", "property": "relaxed structure and formation energy", "method": {"name": "r²SCAN", "program": "our DFT code", "known_error": "On compounds other than oxides and halides in our tests, it missed measured formation enthalpies by 0.06 eV per atom and volumes by 1.6% on average. Its competing phases and elements may have used any of our builds. Put on one zero, their energies agreed within 0.13 meV per atom in nine of ten, but about one magnetic run in fifty ended in another state."}, "notes": ["A learned potential took the relaxation's first steps, and DFT finished it. No distortion of lower symmetry was looked for, except any that an order of spins or orbitals brings, so the crystal may be unstable against one.", "The values with spin–orbit coupling rest on a further run, with no atom moved. All the others leave it out. In our tests on six compounds, our DFT code and VASP differed by 0.01 eV per atom on average in the coupling's effect on the formation energy.", "The hull is built from a list of measured and predicted phases of these elements, in the same method. Most of those were relaxed by a learned potential and then loosely by DFT, which in a few left the potential's cell as it was.", "In our tests the cohesive energies of 22 transition metals missed by 0.4 eV per atom on average, and a compound carries its elements' errors in proportion.", "The states at the Fermi level are averaged over about 0.1 eV.", "A label such as Pt1 counts that element's sites, in the structure's order.", "Our list of phases has no other structure of this formula, so none was compared."], "structure": {"cell": {"a": 4.489, "c": 9.818}, "sites": [["La", "2g", 0, 0.5, 0.2485], ["Pd", "1a", 0, 0, 0], ["Pt", "1b", 0.5, 0.5, 0], ["Pt", "2g", 0, 0.5, 0.6159], ["As", "1c", 0.5, 0.5, 0.5], ["As", "1d", 0, 0, 0.5], ["As", "2g", 0, 0.5, 0.8694]], "relaxed_in": "r²SCAN", "before_relaxation": {"source": "a calculated one from the Alexandria database", "space_group": "P-4m2", "cell": {"a": 4.501, "c": 9.924}, "sites": [["La", "2g", 0, 0.5, 0.2482], ["Pd", "1a", 0, 0, 0], ["Pt", "1b", 0.5, 0.5, 0], ["Pt", "2g", 0, 0.5, 0.6182], ["As", "1c", 0.5, 0.5, 0.5], ["As", "1d", 0, 0, 0.5], ["As", "2g", 0, 0.5, 0.8696]]}}, "values": {"formation_energy_eV_per_atom": -1.05, "energy_above_hull_meV_per_atom": 39, "cohesive_energy_eV_per_atom": 5.1, "band_gap_eV": 0.0, "states_at_fermi_level_per_eV_per_atom": 0.26, "unenhanced_sommerfeld_coefficient_mJ_per_K2_per_mol_of_atoms": 0.61, "density_g_per_cm3": 10.65, "volume_Å3_per_atom": 19.78, "magnetic_order": "none", "formation_energy_with_spin_orbit_eV_per_atom": -1.034, "band_gap_with_spin_orbit_eV": 0.0, "states_at_fermi_level_with_spin_orbit_per_eV_per_atom": 0.27, "dimensions_of_bonding": 3, "is_polar": false, "nearest_neighbours_Å": {"Pt–As": 2.49, "Pd–As": 2.58, "La–Pd": 3.31}, "neighbours": {"La": "2 Pd at 3.31 Å, 7 Pt (2 at 3.31, 4 at 3.44 and 1 at 3.61 Å) and 8 As (4 at 3.34 and 4 at 3.38 Å) [1 more As at 3.72 Å]", "Pd": "4 As at 2.58 Å, 4 Pt at 3.17 Å and 4 La at 3.31 Å [PdAs₄ tetrahedron, angles 104 to 121°]", "Pt1": "4 As at 2.58 Å, 4 Pd at 3.17 Å and 4 La at 3.31 Å [PtAs₄ tetrahedron, angles 104 to 121°]", "Pt2": "5 As (1 at 2.49 and 4 at 2.52 Å) and 5 La (4 at 3.44 and 1 at 3.61 Å) [distorted PtAs₅ square pyramid]", "As1 and As2": "4 Pt at 2.52 Å and 4 La at 3.34 Å", "As3": "3 Pt (1 at 2.49 and 2 at 2.58 Å), 2 Pd at 2.58 Å and 4 La at 3.38 Å"}, "shortest_distances_of_other_pairs_Å": {"Pt–Pt": 3.91}, "lowest_mixture_of_other_formulas": [{"formula": "LaPtAs", "space_group": "P6_3/mmc", "share_of_atoms": 0.454, "formation_energy_eV_per_atom": -1.473, "structure_is_by_analogy": true}, {"formula": "PtAs2", "space_group": "Pa-3", "share_of_atoms": 0.262, "formation_energy_eV_per_atom": -0.592, "structure_is_from": "the Materials Project"}, {"formula": "LaPd3As2", "space_group": "C2/m", "share_of_atoms": 0.2, "formation_energy_eV_per_atom": -0.926, "structure_is_by_analogy": true}, {"formula": "La2Pt8As", "space_group": "Amm2", "share_of_atoms": 0.085, "formation_energy_eV_per_atom": -0.944, "structure_is_by_analogy": true}], "energy_above_that_mixture_meV_per_atom": 39}, "notes_on_the_results": {"notes": ["Through its 8 As, La shares faces with 4 La and 5 Pt, edges with 4 La, 2 Pd and 2 Pt, and corners with 4 La, 4 Pd and 8 Pt. Through its 4 As, Pd shares edges with 4 La and 4 Pt, and corners with 8 La, 4 Pd (Pd–As–Pd 121°) and 4 Pt. Through its 4 As, Pt1 shares edges with 4 La and 4 Pd, and corners with 8 La and 8 Pt (Pt–As–Pt 120 to 121°). Through its 5 As, Pt2 shares faces with 5 La, edges with 4 Pt, and corners with 4 La, 2 Pd and 6 Pt (Pt–As–Pt 120 to 126°).", "The formation energy is relative to double hcp La, fcc Pd (ferromagnetic in r²SCAN, unlike the real metal; the moments lower that metal by about 10 meV per Pd atom), fcc Pt and black As (not its usual form).", "No lower state came from starting with parallel spins.", "Its electrons could fill whole bands, but these overlap the next by at least 1.64 eV."]}, "run_times": {"relaxation_and_ground_state": ["The learned potential PET-MAD, first guess at the structure, which DFT may not use (10 atoms): 15 s on 4 vCPUs (AMD EPYC).", "Our DFT code, r²SCAN single point, 5 runs (10 atoms): from 12 s (192 k-points, light settings) to 28 s (432 k-points) on 4 vCPUs (AMD EPYC), summing to 1.7 min.", "Our DFT code, r²SCAN relaxation (10 atoms, 192 k-points, 5 steps): 31 s on 4 vCPUs (AMD EPYC).", "Our DFT code, r²SCAN single point with band energies (10 atoms, 216 k-points, bands at 115 k-points): 14 s on 16 vCPUs (AMD EPYC).", "Our DFT code, r²SCAN single point with density of states (10 atoms, 147 k-points, 1,176-point k-mesh for the density of states): 12 s on 16 vCPUs (AMD EPYC).", "Our DFT code, r²SCAN+SOC single point with density of states (10 atoms, 147 k-points, 1,176-point k-mesh for the density of states): 42 s on 16 vCPUs (AMD EPYC).", "Together these used 28 vCPU-minutes."]}}